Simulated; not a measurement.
{"material": "amorphous SiO₂/largely crystalline HfO₂ with an oxide layer of 50% Sr and 50% V", "family": "dipole layers between amorphous silica and largely crystalline hafnia", "design": {"dopant": "V", "codopant": "Sr", "share": 50}, "added_cations_1e14_per_cm2": {"Sr": 3.63, "V": 3.63}, "method": "Learned potentials made this structure. NEP89 quenched the two films, and PET-MAD relaxed them, and then, with every mass set to 25 u, melted the middle of the stack at 5000 K, held it at 3200 K for 4.5 ps, cooled it to 1400 K in 9 ps and then to 100 K, and relaxed it. r²SCAN at 500 eV (PAW, Γ point, dipole correction) then relaxed it for up to 12 steps, towards 0.12 eV/Å. Atoms tagged 0 stayed where the potentials put them, and those tagged 2 moved as one body. The undoped stacks' and crystalline oxides' values were calculated beforehand in the DFT code, with the same PAW files. A threshold shift is the vacuum step of a blank, which is the same stack with a layer of HfO₂, less this stack's.", "check_against_measurements": "This method missed its check: for six elements, differences between mean shifts were 0.32 V off, where 0.25 was allowed and predicting no change gives 0.44. That supports a large change's direction, and not its size. The other quantities are unchecked. Measured with Sr alone, in other stacks: the most negative of five caps of unknown dose (Kirsch et al., Applied Physics Letters, 2008), whose shifts were 0.25 to 0.6 V in size (Sivasubramani et al., VLSI Symposium 2007). No measured shift was compared for V.", "limits": "There is no silicon channel, gate metal or fixed charge, and the layer was put at the interface by hand. The potentials have no explicit long-range electrostatics. PET-MAD's energies favour large dipoles more than r²SCAN's do, so it probably exaggerates differences between layers. The slab's free faces can set its gap. The melt's height is fixed by an assumed volume for each oxide, which the added thickness mostly repeats.", "note": "This is one small glass. Its step scatters from glass to glass by 0.6 to 1.2 V, depending on the layer, so only the mean of many is a prediction. A state's shares are as the DFT code divides it among the atoms, and another division would give other shares.", "zero_of_the_shifts": "The blank only adds HfO₂ to HfO₂, which should shift nothing, yet its vacuum step lies 0.26 ± 0.05 V from that of the stack with no layer, for an unknown cause. So the zero of these shifts is unsure by about that much, and those from the blank were mostly more negative than the measured ones.", "threshold_shift_of_all_cells_V": {"mean": -0.648, "standard_error": 0.08, "cells": 126, "mean_from_the_stack_with_no_layer": -0.387}, "r2SCAN": {"vacuum_step_hafnia_less_silica_eV": -0.733, "slab_gap_eV": 2.896, "highest_filled_state_shares": {"O": 0.95, "Si": 0.0, "Hf": 0.05, "Sr": 0.0, "V": 0.0}, "lowest_empty_state_shares": {"O": 0.3, "Si": 0.0, "Hf": 0.02, "Sr": 0.01, "V": 0.68}, "threshold_shift_V": -0.851, "largest_force_left_eV_per_angstrom": 0.08, "dopants": {"Sr": {"effective_coordination_number": 5.43, "oxygen_bond_angstrom": 2.562, "share_of_its_oxygens_on_Si": 0.24, "share_of_its_oxygens_on_Hf": 0.48}, "V": {"effective_coordination_number": 3.83, "oxygen_bond_angstrom": 1.709, "share_of_its_oxygens_on_Si": 0.0, "share_of_its_oxygens_on_Hf": 0.6}}, "Si_O_Si_bridges": 47, "oxygens_on_one_Si": 2, "O_O_bonds": 0}, "structure_from_the_learned_potentials": {"cell_angstrom": [10.5, 10.5, 30.0], "elements": "O O Si O O O O Si O O O Si O O O Si O Si Si O O O O O O O Si O Si Si O O O Si O O Si O Si O Si O O O O Si O O Si O Si O O O O Si O O Si O O Si Si O O Si Si O Si Si O O O Hf O Hf O Hf Hf Hf Hf Hf O O O O O Hf O O O O O O O Hf O Hf O Hf O Hf O O Hf O Hf O Hf O O O Hf O O O O Hf O O O O O Hf O Hf Hf O O O Hf O Hf O O O O Hf O Hf O O O O Sr O O V O V Sr O O O V O O O O O O O V Sr O Sr", "tags": "0111011001111001111101001101100101010000011001100000110001111011000011011112221212222212111212112221222111221211112221221212112112111111222221211111111111111111111111", "positions_angstrom": [[8.967, 6.445, 8.473], [9.984, 10.452, 12.952], [2.306, 2.849, 11.906], [5.049, 6.742, 10.055], [9.405, 0.626, 8.359], [8.408, 6.273, 12.735], [9.232, 4.953, 10.593], [9.169, 3.607, 6.604], [5.308, 5.463, 5.645], [5.495, 2.976, 13.314], [1.2, 0.514, 16.231], [7.565, 7.517, 12.175], [3.519, 7.747, 11.926], [7.286, 8.563, 8.237], [1.901, 3.538, 7.886], [0.818, 0.366, 12.098], [8.412, 0.047, 10.806], [2.042, 4.367, 9.268], [9.631, 10.338, 9.73], [2.833, 9.46, 9.974], [4.008, 9.13, 7.726], [3.633, 4.705, 9.416], [6.119, 5.39, 8.078], [0.86, 5.498, 9.146], [8.015, 8.925, 12.924], [7.554, 1.142, 13.07], [3.455, 10.267, 8.721], [7.8, 3.687, 12.297], [3.269, 9.288, 11.526], [6.698, 5.622, 6.526], [3.082, 10.198, 5.564], [0.446, 0.347, 10.519], [2.336, 0.606, 7.897], [8.415, 10.44, 12.423], [7.866, 4.524, 6.179], [1.216, 1.846, 12.555], [9.377, 0.523, 6.732], [7.292, 7.122, 6.17], [1.704, 3.716, 6.283], [3.676, 7.601, 5.43], [1.979, 0.696, 6.302], [2.019, 9.834, 12.41], [5.998, 7.388, 12.487], [3.804, 6.419, 7.61], [4.608, 0.813, 9.244], [4.432, 4.226, 13.454], [6.163, 1.901, 11.055], [8.884, 2.026, 6.28], [8.414, 7.812, 9.147], [9.402, 3.874, 8.189], [4.685, 5.792, 8.801], [0.396, 0.261, 6.155], [1.657, 3.606, 10.644], [2.864, 3.689, 13.182], [2.661, 4.949, 5.72], [9.754, 5.168, 9.094], [0.123, 4.007, 5.922], [10.278, 4.443, 13.044], [6.776, 2.476, 12.459], [4.6, 5.235, 12.17], [7.759, 7.608, 10.591], [7.172, 8.71, 6.603], [9.013, 4.801, 12.203], [3.53, 2.009, 11.299], [8.358, 9.813, 6.234], [4.127, 9.036, 6.109], [3.829, 6.07, 6.027], [2.122, 2.226, 5.726], [4.771, 6.743, 11.659], [4.778, 1.121, 10.829], [5.762, 9.239, 5.937], [9.715, 8.768, 9.358], [0.361, 4.397, 20.872], [7.071, 3.362, 18.861], [9.077, 3.898, 19.131], [3.812, 9.415, 23.035], [0.311, 5.534, 24.515], [2.059, 1.579, 24.139], [3.732, 8.382, 19.327], [7.308, 4.171, 23.045], [5.617, 5.915, 20.439], [2.061, 6.831, 24.143], [9.05, 5.581, 22.564], [7.312, 7.979, 24.57], [9.048, 0.331, 22.552], [0.31, 7.977, 24.566], [2.076, 4.379, 18.984], [0.31, 4.168, 23.041], [7.197, 9.758, 20.827], [3.778, 9.696, 20.941], [7.478, 1.708, 20.126], [5.563, 8.301, 22.754], [5.316, 2.037, 18.783], [2.059, 5.58, 22.56], [0.289, 1.719, 20.625], [0.411, 8.313, 19.215], [7.308, 2.726, 24.568], [7.31, 9.417, 23.035], [9.057, 3.055, 22.752], [9.088, 5.61, 20.403], [9.059, 8.301, 22.751], [0.309, 9.416, 23.037], [7.304, 0.284, 24.51], [2.128, 7.136, 18.961], [7.075, 8.624, 18.968], [0.376, 9.698, 20.896], [9.056, 1.58, 24.138], [5.558, 3.054, 22.754], [2.063, 0.558, 20.47], [5.561, 5.583, 22.562], [3.795, 4.457, 20.971], [9.072, 9.171, 19.221], [0.442, 3.092, 19.131], [3.835, 6.943, 20.784], [3.812, 0.281, 24.508], [2.062, 3.052, 22.749], [0.31, 2.724, 24.561], [9.102, 0.394, 20.35], [5.557, 0.332, 22.55], [3.81, 7.976, 24.566], [7.202, 4.466, 20.813], [2.06, 8.301, 22.751], [5.304, 4.571, 18.882], [5.562, 6.83, 24.148], [5.272, 9.81, 18.921], [3.75, 3.184, 19.43], [5.558, 1.577, 24.138], [7.467, 6.957, 20.268], [5.873, 0.604, 15.751], [0.302, 0.284, 24.508], [5.589, 0.665, 20.4], [5.447, 7.29, 18.858], [2.039, 5.799, 20.479], [9.614, 6.489, 18.554], [0.534, 8.297, 17.151], [3.821, 1.729, 20.835], [7.307, 5.534, 24.526], [9.059, 6.832, 24.147], [3.807, 2.724, 24.568], [3.81, 4.168, 23.042], [2.057, 0.329, 22.555], [1.729, 8.089, 14.869], [3.81, 5.534, 24.517], [0.26, 2.998, 16.822], [9.873, 8.741, 15.064], [9.484, 6.184, 15.747], [2.091, 9.692, 18.987], [7.319, 0.894, 16.493], [7.418, 2.49, 17.066], [8.579, 6.313, 17.142], [5.037, 6.095, 16.706], [2.26, 1.875, 18.801], [7.425, 5.098, 17.432], [3.59, 8.418, 17.04], [10.361, 1.329, 16.724], [7.423, 10.397, 17.816], [4.487, 4.887, 14.862], [9.957, 1.117, 18.395], [0.255, 6.913, 20.714], [2.339, 6.044, 16.448], [4.624, 10.209, 11.671], [9.011, 0.657, 15.719], [2.064, 7.689, 16.439], [3.676, 0.369, 17.021], [7.641, 7.773, 17.084], [1.01, 4.614, 14.967]]}, "structure_after_r2SCAN": {"cell_angstrom": [10.5, 10.5, 30.0], "elements": "O O Si O O O O Si O O O Si O O O Si O Si Si O O O O O O O Si O Si Si O O O Si O O Si O Si O Si O O O O Si O O Si O Si O O O O Si O O Si O O Si Si O O Si Si O Si Si O O O Hf O Hf O Hf Hf Hf Hf Hf O O O O O Hf O O O O O O O Hf O Hf O Hf O Hf O O Hf O Hf O Hf O O O Hf O O O O Hf O O O O O Hf O Hf Hf O O O Hf O Hf O O O O Hf O Hf O O O O Sr O O V O V Sr O O O V O O O O O O O V Sr O Sr", "tags": "0111011001111001111101001101100101010000011001100000110001111011000011011112221212222212111212112221222111221211112221221212112112111111222221211111111111111111111111", "positions_angstrom": [[8.967, 6.445, 8.473], [9.992, 10.451, 12.949], [2.312, 2.848, 11.906], [5.048, 6.74, 10.056], [9.405, 0.626, 8.359], [8.407, 6.262, 12.73], [9.223, 4.945, 10.587], [9.169, 3.607, 6.604], [5.308, 5.463, 5.645], [5.499, 2.97, 13.316], [1.202, 0.501, 16.224], [7.574, 7.512, 12.172], [3.523, 7.744, 11.926], [7.286, 8.563, 8.237], [1.901, 3.538, 7.886], [0.825, 0.363, 12.096], [8.42, 0.05, 10.809], [2.04, 4.366, 9.269], [9.636, 10.34, 9.73], [2.836, 9.456, 9.974], [4.008, 9.13, 7.726], [3.631, 4.706, 9.414], [6.119, 5.39, 8.078], [0.86, 5.498, 9.146], [8.027, 8.919, 12.919], [7.554, 1.132, 13.073], [3.455, 10.267, 8.721], [7.806, 3.676, 12.296], [3.273, 9.285, 11.526], [6.698, 5.622, 6.526], [3.082, 10.198, 5.564], [0.454, 0.343, 10.517], [2.336, 0.606, 7.897], [8.424, 10.436, 12.425], [7.866, 4.524, 6.179], [1.23, 1.839, 12.555], [9.377, 0.523, 6.732], [7.292, 7.122, 6.17], [1.704, 3.716, 6.283], [3.676, 7.601, 5.43], [1.979, 0.696, 6.302], [2.022, 9.827, 12.412], [6.006, 7.392, 12.479], [3.804, 6.419, 7.61], [4.608, 0.813, 9.244], [4.438, 4.222, 13.459], [6.167, 1.895, 11.06], [8.884, 2.026, 6.28], [8.414, 7.812, 9.147], [9.402, 3.874, 8.189], [4.685, 5.792, 8.801], [0.396, 0.261, 6.155], [1.66, 3.6, 10.641], [2.874, 3.692, 13.176], [2.661, 4.949, 5.72], [9.754, 5.168, 9.094], [0.123, 4.007, 5.922], [10.291, 4.441, 13.022], [6.781, 2.468, 12.462], [4.614, 5.238, 12.18], [7.765, 7.606, 10.59], [7.172, 8.71, 6.603], [9.014, 4.793, 12.198], [3.538, 2.014, 11.294], [8.358, 9.813, 6.234], [4.127, 9.036, 6.109], [3.829, 6.07, 6.027], [2.122, 2.226, 5.726], [4.776, 6.743, 11.661], [4.782, 1.12, 10.829], [5.762, 9.239, 5.937], [9.715, 8.769, 9.356], [0.348, 4.404, 20.886], [7.067, 3.362, 18.882], [9.07, 3.897, 19.145], [3.798, 9.434, 23.053], [0.297, 5.553, 24.533], [2.046, 1.598, 24.156], [3.725, 8.384, 19.357], [7.294, 4.19, 23.063], [5.602, 5.914, 20.459], [2.047, 6.85, 24.161], [9.037, 5.6, 22.581], [7.299, 7.998, 24.588], [9.034, 0.35, 22.57], [0.296, 7.996, 24.584], [2.063, 4.377, 19.012], [0.296, 4.187, 23.058], [7.178, 9.762, 20.838], [3.769, 9.707, 20.956], [7.478, 1.708, 20.14], [5.549, 8.32, 22.772], [5.319, 2.04, 18.814], [2.045, 5.599, 22.578], [0.271, 1.724, 20.631], [0.403, 8.32, 19.242], [7.294, 2.745, 24.586], [7.296, 9.436, 23.053], [9.043, 3.074, 22.769], [9.076, 5.608, 20.426], [9.045, 8.32, 22.769], [0.295, 9.435, 23.055], [7.291, 0.303, 24.527], [2.116, 7.137, 18.986], [7.064, 8.623, 18.993], [0.372, 9.707, 20.908], [9.042, 1.6, 24.155], [5.544, 3.074, 22.772], [2.051, 0.563, 20.483], [5.548, 5.602, 22.58], [3.792, 4.469, 20.984], [9.062, 9.16, 19.251], [0.434, 3.095, 19.137], [3.825, 6.952, 20.806], [3.798, 0.3, 24.526], [2.048, 3.071, 22.766], [0.296, 2.743, 24.579], [9.094, 0.397, 20.369], [5.543, 0.351, 22.568], [3.797, 7.995, 24.584], [7.19, 4.468, 20.826], [2.046, 8.32, 22.769], [5.298, 4.575, 18.896], [5.548, 6.849, 24.166], [5.258, 9.813, 18.937], [3.743, 3.181, 19.454], [5.544, 1.596, 24.156], [7.458, 6.953, 20.29], [5.899, 0.582, 15.763], [0.288, 0.303, 24.526], [5.579, 0.666, 20.417], [5.438, 7.289, 18.88], [2.024, 5.8, 20.498], [9.599, 6.471, 18.558], [0.535, 8.277, 17.169], [3.81, 1.739, 20.858], [7.293, 5.553, 24.543], [9.045, 6.851, 24.165], [3.793, 2.743, 24.586], [3.796, 4.187, 23.06], [2.043, 0.348, 22.573], [1.716, 7.976, 14.896], [3.796, 5.553, 24.535], [0.268, 3.001, 16.834], [9.898, 8.73, 15.088], [9.474, 6.2, 15.749], [2.084, 9.691, 19.005], [7.334, 0.884, 16.52], [7.433, 2.48, 17.092], [8.568, 6.318, 17.153], [5.041, 6.091, 16.738], [2.254, 1.87, 18.82], [7.421, 5.096, 17.425], [3.578, 8.406, 17.05], [10.371, 1.325, 16.731], [7.421, 10.397, 17.85], [4.494, 4.868, 14.875], [9.976, 1.086, 18.396], [0.235, 6.92, 20.73], [2.358, 5.995, 16.524], [4.621, 10.211, 11.675], [9.02, 0.634, 15.737], [2.064, 7.641, 16.488], [3.687, 0.367, 17.006], [7.635, 7.78, 17.102], [0.976, 4.685, 14.981]]}, "run_times": ["melt and quench of 2 cells with the learned potential PET-MAD, 64 runs (166 atoms): 2,007 to 5,670 s each on 4 vCPUs (AMD EPYC, Intel Xeon).", "r²SCAN relaxation, 128 runs (166 atoms): 115 to 1,144 s each on 16 vCPUs (AMD EPYC, Intel Xeon).", "HSE06 single point, 4 runs (166 atoms): 723 to 1,045 s each on 16 vCPUs (AMD EPYC, Intel Xeon)."]}